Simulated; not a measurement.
{"formula": "NdRhGe2", "space_group": "Cmcm", "property": "optical response and colour of a metal", "method": {"name": "r²SCAN", "program": "our DFT code", "known_error": "In our tests on 21 metals, its reflectance near 633 nm missed the measured one by 4 percentage points in the median, but by 19 to 28 in copper, TiN and AuAl₂, and in an earlier test by 38 in VN."}, "notes": ["The spectrum is that of independent particles, without local fields or spin–orbit coupling. The free electrons' damping isn't calculated, but taken as 0.1 eV. The transitions between bands are smeared by 0.1 eV, and their lifetimes, which would smooth peaks and dips, are left out.", "A reflectance is a flat surface's at normal incidence, and the colour is that of its mirror reflection in daylight. They and ε are means over polarisations. The film is free-standing and has that mean ε, and the sunlight is AM1.5G. The sphere is far smaller than the wavelength, and a value for a range is a mean over photon energy. The dip is the lowest clear local minimum from 390 to 750 nm, and its place is only rough.", "The 4f electrons of Nd are held in the core, so every transition from or to them is missing.", "The lowest plasmon is taken as the first energy at which ε₁ rises through zero with an ε₂ under 2, or under 5 if that zero is sharp. The strongest peak of energy loss can lie far higher. Over 8 eV ε₁ often grazes zero, so the plasmon can be many eV wide, and another zero could have counted. Its energy hasn't been tested against measurement.", "The remaining notes are on the crystal's structure and ground state.", "Nd is calculated as trivalent, with its 4f electrons held in the core, so their moment and levels are left out. Its PAW file is pslibrary's, regenerated with an added f projector that was set by agreement with VASP."], "caution": "The crystal's structure or ground state is in some doubt; see the notes after the results.", "structure": {"cell": {"a": 4.329, "b": 17.004, "c": 4.347}, "sites": [["Nd", "4c", 0, 0.1077, 0.25], ["Rh", "4c", 0, 0.3194, 0.25], ["Ge", "4c", 0, 0.4598, 0.25], ["Ge", "4c", 0, 0.7493, 0.25]], "relaxed_in": "r²SCAN", "starting_structure": "a calculated one from the Materials Project"}, "values": {"unscreened_plasma_energy_of_free_electrons_eV": 4.96, "least_unscreened_plasma_energy_over_polarisations_eV": 2.94, "polarisation_of_plasmon_and_onset": "along c", "lowest_plasmon_eV": 15.78, "interband_onset_eV": null, "reflectance_percent": {"450 nm": 38, "550 nm": 46, "633 nm": 52, "650 nm": 52}, "permittivity_at_633_nm": {"ε1": -1.3, "ε2": 15}, "dip_in_reflectance": {"wavelength_nm": 430, "reflectance_percent": 38}, "interband_ε2": {"0.5 eV": 33, "0.75 eV": 25, "1 eV": 21, "1.25 eV": 18, "1.5 eV": 17, "2 eV": 14, "3 eV": 11, "5 eV": 8.9}, "plasmonic_quality_−ε1/ε2_at_633_nm": 0.09, "colour_CIELAB": {"L*": 74, "a*": 2, "b*": 9, "C*": 9}, "sunlight_absorbed_by_an_opaque_piece_percent": 45, "daylight_through_a_10_nm_film_percent": 35, "width_of_hyperbolic_range_eV": 0.0, "absorption_of_a_small_sphere_in_water_um2_per_um3": {"400 to 700 nm": 19, "700 to 1350 nm": 7.4}, "mean_interband_ε2_from_800_to_2500_nm": 22}, "ground_state": {"method": "r²SCAN", "program": "our DFT code", "energy_above_hull_meV_per_atom": 0, "magnetic_order_without_4f_moments": "none"}, "notes_on_the_results": {"notes": ["The free electrons' plasma energy is 4.96 eV (5.4 along a, 2.9 along b and 6.0 along c). The plasmon is given for light polarised along c, where the crystal conducts best. That polarisation's ε₁ first rises through zero at 2.64 eV, but with an ε₂ of 9.2 that is too damped to count as a plasmon. The lowest zero that is sharp, or has little loss, is the plasmon at 15.78 eV.", "For light polarised along c, the ε₂ of the transitions between bands is already over 1 at 0.3 eV, the lowest energy that is looked at, so no onset is given. A clear window, in which it stays under 1 just above the plasmon, is looked for only where the plasmon lies under 5 eV.", "At 633 nm, by axis, ε is −2.5 + 11i along a, 5.4 + 16i along b and −6.9 + 16i along c. Depending on the polarisation, it reflects 49% along a, 46% along b and 60% along c, a contrast of 15 points by the unrounded values.", "The absorption of a small sphere of it in water has no strong, clear peak between 0.5 and 5 eV, but rises to 49 μm² per μm³ by 5 eV. The sphere's plasmon needs ε₁ near −3.5 and a small ε₂.", "From 4.08 eV to 6.05 eV, ε₁ is negative for one polarisation and positive for another, and that is the widest of several such stretches. But to count as hyperbolic it has to be larger in size than ε₂ in both, and no such range is 0.05 eV wide. Within that stretch it comes nearest at 5.34 eV, where ε is 1.5 + 9.8i along a, −1.4 + 9.2i along b and −0.18 + 8.6i along c.", "The remaining notes are on the crystal's structure and ground state.", "Learned potentials relaxed some other structures of this formula and put them higher, and DFT didn't calculate them, so one may still be lower."]}, "run_times": {"this_property": ["Our DFT code, r²SCAN single point with independent-particle optics (8 atoms, 384 k-points, 67 empty bands): 25 min on 4 vCPUs (AMD EPYC)."]}}